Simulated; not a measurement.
{"formula": "In2S3", "space_group": "R-3c", "property": "lattice thermal conductivity", "of": {"temperature_K": 300}, "method": {"name": "the phonons' Boltzmann equation with three-phonon, four-phonon and isotope scattering, and wave-like tunnelling between branches, on forces from r²SCAN", "program": "The DFT code, phono3py 4.13 and FourPhonon 1.3, with our own scripts for the force constants", "known_error": "In our test of r²SCAN near 300 K on 44 crystals that are bonded in three dimensions, it lay typically 13% above single crystals' measured values and 50% above polycrystals', and one in ten was off by a factor of 2."}, "notes": ["The conductivity is a mean over directions, for the perfect lattice as it is at 0 K, whether or not that survives to this temperature.", "The force constants were fitted to the forces in 96 randomly displaced supercells, with Born charges found by perturbation theory with r²SCAN.", "The strongest bonds set the cubic forces' share, which says little of a loosely held atom.", "The carriers' medians are weighted by the heat that each mode carries, and that of the free path needn't be the product of the other two. These medians follow whichever modes still carry the heat, so more scattering can raise them.", "Branches are counted from the lowest at each wavevector.", "The phonons' mesh has 1,089 wavevectors, and a listed mode's share of the heat is that of all its equivalent wavevectors together. The modes nearest Γ also stand for the longer waves that the mesh misses, so their shares, and those of the lowest frequencies, depend on the mesh.", "Tunnelling between branches is in the conductivity, and is left out of the shares of the heat and of the medians. Tunnelling isn't calculated again for any figure in grains, with one isotope or without four-phonon scattering.", "The grains' walls are taken to scatter every phonon.", "Wavevectors q are in the reciprocal axes of the conventional cell.", "The remaining notes are on the crystal's structure and ground state.", "The measured crystal that matches it was made under high pressure, and may be only metastable at normal pressure.", "A real form can lie above another if it is made at high pressure or temperature. DFT can also misrank two forms, as r²SCAN puts rutile above anatase, and hcp Co above bcc."], "structure": {"cell": {"a": 6.6, "c": 17.729}, "sites": [["In", "12c", 0, 0, 0.1456], ["S", "18e", 0.2996, 0, 0.25]], "relaxed_in": "r²SCAN", "starting_structure": "a measured one from the Crystallography Open Database"}, "values": {"conductivity_W_per_m_K": 3.8, "conductivity_by_axis_W_per_m_K": {"a": 3.5, "b": 3.5, "c": 4.5}, "isotopically_pure_conductivity_W_per_m_K": 3.8, "conductivity_in_100_nm_grains_W_per_m_K": 2.3, "lattice_thermal_diffusivity_mm2_per_s": 2.2, "isochoric_heat_capacity_MJ_per_m3_K": 1.71, "heat_carriers": {"median_free_path_nm": 61, "median_speed_km_per_s": 2.4, "median_lifetime_ps": 19, "percent_of_heat_capacity_that_carries_half_the_heat": 0.52}, "frequency_below_which_heat_is_carried_cm-1": {"50%": 39, "90%": 121}, "percent_of_heat_by_frequency_cm-1": {"0 to 20": 7, "20 to 40": 43, "40 to 60": 20, "60 to 80": 9, "80 to 100": 6, "100 to 120": 5, "120 to 140": 3, "140 to 160": 2, "160 to 180": 1, "over 180": 4}, "percent_of_heat_by_branch": {"1": 14, "2": 27, "3": 33, "4": 2, "5": 1, "6": 2, "7 to 30": 20}, "modes_that_carry_the_most_heat": [{"branch": 3, "at": "q = (1/11, 0, 0)", "equivalent_wavevectors": 6, "frequency_cm-1": 28, "speed_km_per_s": 5.1, "lifetime_ps": 72, "percent_of_heat": 8.7}, {"branch": 3, "at": "q = (0, 0, 1/3)", "equivalent_wavevectors": 2, "frequency_cm-1": 31, "speed_km_per_s": 4.8, "lifetime_ps": 170, "percent_of_heat": 8.4}, {"branch": 2, "at": "q = (1/11, 0, 1/3)", "equivalent_wavevectors": 6, "frequency_cm-1": 22, "speed_km_per_s": 2.5, "lifetime_ps": 110, "percent_of_heat": 3.4}, {"branch": 3, "at": "q = (1/11, 0, 1/3)", "equivalent_wavevectors": 6, "frequency_cm-1": 39, "speed_km_per_s": 4.6, "lifetime_ps": 30, "percent_of_heat": 3.0}, {"branch": 2, "at": "q = (0, 1/11, 1/3)", "equivalent_wavevectors": 6, "frequency_cm-1": 21, "speed_km_per_s": 2.5, "lifetime_ps": 96, "percent_of_heat": 2.9}, {"branch": 3, "at": "q = (0, 1/11, 1/3)", "equivalent_wavevectors": 6, "frequency_cm-1": 39, "speed_km_per_s": 4.5, "lifetime_ps": 27, "percent_of_heat": 2.6}, {"branch": 2, "at": "q = (1/11, 0, 0)", "equivalent_wavevectors": 6, "frequency_cm-1": 13, "speed_km_per_s": 2.4, "lifetime_ps": 91, "percent_of_heat": 2.5}, {"branch": 3, "at": "q = (1/11, 1/11, 0)", "equivalent_wavevectors": 6, "frequency_cm-1": 47, "speed_km_per_s": 4.9, "lifetime_ps": 26, "percent_of_heat": 2.4}], "heat_capacity_weighted_anharmonic_linewidth_percent_of_frequency": 3.0, "cubic_forces_at_classical_thermal_displacements_percent_of_harmonic": 18, "four_phonon_percent_of_heat_carrying_phonons_scattering": 7, "tunnelling_percent_of_conductivity": 6}, "ground_state": {"method": "r²SCAN", "program": "dft", "energy_above_hull_meV_per_atom": 21, "magnetic_order": "none"}, "notes_on_the_results": {"notes": ["The conductivity would be 8% higher without four-phonon scattering, and 1% higher in the relaxation-time approximation.", "Our own correction for the longest sound waves, which phono3py's mesh samples poorly, gives 15% of the conductivity.", "A separate calculation of its harmonic spectrum, by frozen waves, found no imaginary mode at its own wavevectors.", "The remaining notes are on the crystal's structure and ground state.", "The crystal lies 21 meV per atom above another structure of this formula, a measured one (COD 4000813) in space group I4_1/amd.", "At its size, the gap in r²SCAN is typically 20 to 40% too narrow, by our tests, and can be under half the real one."]}, "run_times": {"this_property": ["Drawing of randomly displaced supercells: 1 s on 4 vCPUs (AMD EPYC).", "r²SCAN single point, 86 runs: from 6 s (40 atoms, 9 k-points) to 16 s (40 atoms, 12 k-points) on 16 vCPUs (AMD EPYC), summing to 14 min.", "r²SCAN single point, 14 runs (30 atoms): from 17 s (9 k-points) to 24 s (12 k-points) on 4 vCPUs, summing to 5.2 min.", "r²SCAN DFPT permittivity and Born charges with their ground state (10 atoms, 100 k-points, 8×8×8 k-mesh for the density and further k-points of its own for the field's response): 31 s on 16 vCPUs (AMD EPYC).", "phono3py and FourPhonon, phonon Boltzmann transport with three-phonon scattering and randomly sampled four-phonon processes, after a fit of force constants to given forces (10 atoms, 1,089 three-phonon q-points): 4.1 min on 16 vCPUs (AMD EPYC).", "Together these used 5.4 vCPU-hours."]}}